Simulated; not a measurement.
{"formula": "Y6P2TeSe3", "space_group": "C2/m", "property": "band gap", "method": {"name": "HSE06, without phonons or spin–orbit coupling, but for the values that name the coupling", "program": "dft", "known_error": "In our tests HSE06 closed several narrow gaps, of up to 0.3 eV, and an optical one of 0.75 eV. A zero can also be false where the real crystal has a lower symmetry."}, "notes": ["The calculation keeps the crystal's symmetry, so it could miss a gap that needs orbitals or charges to order, or atoms to pair."], "structure": {"cell": {"a": 17.898, "b": 4.089, "c": 8.269, "beta": 103.05}, "sites": [["Y", "4i", 0.1731, 0, 0.572], ["Y", "4i", 0.1752, 0, 0.1139], ["Y", "4i", 0.4889, 0, 0.7257], ["P", "4i", 0.3318, 0, 0.663], ["Te", "2a", 0, 0, 0], ["Se", "2c", 0, 0, 0.5], ["Se", "4i", 0.3384, 0, 0.1637]], "relaxed_in": "r²SCAN", "starting_structure": "a calculated one from the Alexandria database"}, "values": {"band_gap_eV": 0.0, "band_gap_with_spin_orbit_eV": 0.0}, "ground_state": {"method": "r²SCAN", "program": "dft", "energy_above_hull_meV_per_atom": 27, "band_gap_eV": 0.0, "band_gap_with_spin_orbit_eV": 0.0, "magnetic_order": "none"}, "notes_on_the_results": {"notes": ["When HSE06 is made self-consistent with spin–orbit coupling, there is still no gap."]}, "run_times": {"this_property": ["HSE06 single point with band energies (12 atoms, 64 k-points, bands at 11 k-points): 38 s on 16 vCPUs (AMD EPYC).", "r²SCAN+SOC single point with band energies (12 atoms, 96 k-points, with a search for the band edges over many further k-points): 72 s on 16 vCPUs (AMD EPYC).", "HSE06+SOC single point with band energies (12 atoms, 64 k-points, bands at 3 k-points): 3.6 min on 32 vCPUs (AMD EPYC).", "Together these used 2.4 vCPU-hours."]}}